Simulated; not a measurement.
{"formula": "Zr2NiSiP", "space_group": "P6_3/mmc", "property": "plasma frequency and Fermi velocity", "method": {"name": "r²SCAN", "program": "The DFT code and BoltzTraP2 26.3.1", "known_error": "In our tests on 28 metals, its plasma frequencies missed the measured ones by 13% in the median and were mostly too high, most of all in the magnets Fe and FeSn, at 1.7 and 2.6 times the measured."}, "notes": ["BoltzTraP2 interpolated the bands from 1664 irreducible k-points. The sums over the Fermi surface are at 300 K, without spin–orbit coupling. The plasma frequency is Drude's, unscreened. All electrons are taken to have one mean free path λ, which isn't calculated. Correlations that make electrons heavier are left out."], "values": {"plasma_frequency_eV": 3.71, "rms_fermi_velocity_1e5_m_per_s": 4.25, "resistivity_times_mean_free_path_1e-16_ohm_m2": 15.4, "lowest_plasma_frequency_eV": 3.47, "highest_plasma_frequency_eV": 4.16, "resistivity_times_mean_free_path_along_best_axis_1e-16_ohm_m2": 13.1, "resistivity_times_mean_free_path_along_worst_axis_1e-16_ohm_m2": 16.9}, "structure": {"cell": {"a": 3.853, "c": 12.909}, "sites": [["Zr", "4f", "1/3", "2/3", 0.6116], ["Ni", "2b", 0, 0, 0.25], ["Si", "2c", "1/3", "2/3", 0.25], ["P", "2a", 0, 0, 0]], "relaxed_in": "r²SCAN", "starting_structure": "a calculated one, made by putting other elements into a structure from the Materials Project or the Crystallography Open Database and relaxing it with the learned potential PET-OMat"}, "ground_state": {"method": "r²SCAN", "program": "dft", "energy_above_hull_meV_per_atom": 18, "magnetic_order": "none"}, "notes_on_the_results": {"notes": ["The plasma frequency is 3.47 eV in the ab plane and 4.16 along c, with a root mean square of 3.71. On their own k-mesh, these sums have 0.49 states per eV and atom at the Fermi level.", "The resistivity times λ is 16.9 × 10⁻¹⁶ Ω m² in the ab plane and 13.1 along c, with a harmonic mean of 15.4."]}, "run_times": {"this_property": ["r²SCAN single point with band energies, 2 runs (10 atoms, 300 k-points): 15 s (bands at 99 k-points) and 17 s (bands at 57 k-points) on 4 vCPUs (AMD EPYC).", "r²SCAN single point with band energies, 8 runs (10 atoms, 300 k-points): from 8 s (bands at 244 k-points) to 21 s (bands at 832 k-points) on 16 vCPUs (AMD EPYC), summing to 1.9 min.", "BoltzTraP2, band interpolation and Boltzmann transport, 5 runs (10 atoms, 8 bands): from 4 s (57 irreducible k-points) to 29 s (1,664 irreducible k-points) on 4 vCPUs (AMD EPYC), summing to 51 s.", "Together these used 35 vCPU-minutes."]}}